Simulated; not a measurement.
{"formula": "C13H12ClN3O3S", "space_group": "P-1", "property": "band gap", "method": {"name": "HSE06, without phonons or spin–orbit coupling, but for the values that name the coupling", "program": "dft", "known_error": "In our tests on crystals of molecules or rare-gas atoms, HSE06's gap was 2 to 4.6 eV narrower than our G₀W₀'s and 3.8 narrower than one measured band gap, though 0.3 above one edge of absorption."}, "notes": ["HSE06's band edges were sought on its k-mesh, at points where the ground state's bands lie at or near their edges, and where its own levels pointed to a narrower gap. So a place that symmetry doesn't fix is usually taken from those bands, and is only rough.", "Coordinates of k are in the reciprocal axes of the conventional cell."], "structure": {"cell": {"a": 7.79, "b": 9.253, "c": 9.997, "alpha": 90.12, "beta": 108.35, "gamma": 103.96}, "sites": [["C", "2i", 0.0074, 0.2937, 0.4162], ["C", "2i", 0.0316, 0.6549, 0.7197], ["C", "2i", 0.1081, 0.6959, 0.5034], ["C", "2i", 0.1867, 0.6004, 0.7764], ["C", "2i", 0.1894, 0.8967, 0.1136], ["C", "2i", 0.2046, 0.1494, 0.5743], ["C", "2i", 0.2139, 0.9492, 0.9891], ["C", "2i", 0.2245, 0.9972, 0.2278], ["C", "2i", 0.263, 0.6398, 0.5598], ["C", "2i", 0.2729, 0.1014, 0.9836], ["C", "2i", 0.303, 0.5939, 0.6962], ["C", "2i", 0.3053, 0.1947, 0.1037], ["C", "2i", 0.3871, 0.1079, 0.6012], ["H", "2i", 0.0616, 0.3415, 0.2203], ["H", "2i", 0.074, 0.729, 0.3968], ["H", "2i", 0.1868, 0.8735, 0.8979], ["H", "2i", 0.2011, 0.9582, 0.3244], ["H", "2i", 0.2175, 0.5638, 0.8825], ["H", "2i", 0.2441, 0.2484, 0.4003], ["H", "2i", 0.2885, 0.1468, 0.8871], ["H", "2i", 0.3502, 0.6278, 0.497], ["H", "2i", 0.3687, -0.0081, 0.627], ["H", "2i", 0.3849, 0.3767, 0.0032], ["H", "2i", 0.4418, 0.1245, 0.513], ["H", "2i", 0.4888, 0.1789, 0.6934], ["O", "2i", 0.1049, 0.1088, 0.6474], ["O", "2i", 0.4077, 0.4782, 0.3325], ["O", "2i", 0.4534, 0.396, 0.842], ["N", "2i", 0.1645, 0.2385, 0.4652], ["N", "2i", 0.2828, 0.1448, 0.2235], ["N", "2i", 0.3588, 0.3491, 0.0953], ["S", "2i", 0.4984, 0.4715, 0.2292], ["Cl", "2i", 0.1146, 0.7067, 0.1275]], "relaxed_in": "r²SCAN+rVV10", "starting_structure": "a measured one from the Crystallography Open Database"}, "values": {"band_gap_eV": 4.17, "gap_type": "indirect, but nearly direct", "valence_top_at": "zone-boundary point k = (0, 0.5, 0)", "conduction_bottom_at": "zone-boundary point k = (0.5, −0.5, 0)", "least_direct_gap_eV": 4.18, "least_direct_gap_at": "near k = (0.33, −0.62, 0.26)", "band_gap_with_spin_orbit_eV": 4.17}, "ground_state": {"method": "r²SCAN+rVV10", "program": "dft", "energy_above_hull_meV_per_atom": 262, "band_gap_eV": 3.36, "magnetic_order": "none"}, "notes_on_the_results": {"notes": ["Spin–orbit coupling doesn't change the gap in r²SCAN on this structure, and so is taken not to change HSE06's."]}, "run_times": {"this_property": ["HSE06 single point with band energies (66 atoms, 12 k-points, bands at 8 k-points): 57 s on 32 vCPUs (Intel Xeon).", "r²SCAN single point, 2 runs (66 atoms): 12 s (18 k-points) and 42 s (75 k-points) on 16 vCPUs (Intel Xeon).", "r²SCAN single point with band energies, 2 runs (66 atoms, 18 k-points): 22 s (bands at 96 k-points) and 59 s (bands at 92 k-points) on 16 vCPUs.", "r²SCAN+SOC single point with band energies (66 atoms, 18 k-points, with a search for the band edges over many further k-points): 66 s on 16 vCPUs (Intel Xeon).", "Together these used 84 vCPU-minutes.", "Of these, the runs added for a study of the band edges with spin–orbit coupling (methods run: r²SCAN, r²SCAN+SOC) used 54 vCPU-minutes.", "A calculation may also rest on runs that weren't added for it."]}}